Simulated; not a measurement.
{"material": "amorphous La₂Sr₂O₅ on GaN", "family": "amorphous insulators on GaN and silicon carbide", "design": {"channel": "GaN", "host": "Sr", "guest": "La", "share": 0.5, "nitrogen": 0}, "what": "one periodic stack of amorphous La₂Sr₂O₅ and GaN(0001), with two interfaces", "formula": "Ga120La22Sr22H18N120O64", "method": "Quenched from the melt with the learned potential PET-MAD, and partly relaxed in r²SCAN with the channel's inner planes held. The barriers use this stack's line-up, HSE06 edges for the channel, and dielectric-dependent PBE0 edges for the vibrating glass. The channel is two mirrored halves, whose backs are capped with hydrogen and face each other across a gap.", "check_against_measurements": {"summary": "Barriers for holes were compared with 18 photoemission values from three groups, mostly of simple oxides on GaN. A change of insulator within one group's values was 0.63 eV off, against 1.03 eV for predicting no change, but among the metal oxides alone it was hardly better than predicting no change. Barriers for electrons failed the same check (1.6 eV off, no better than no change), and oxynitrides, the interface's own dipole and the other properties are unchecked.", "properties": {"barrier for holes": {"bar": "missed, with an error in a change of 0.63 eV, where 0.5 was allowed and predicting no change gives 1.03", "least_change_taken_as_resolved": "0.65 eV"}}, "failed": {"barrier for electrons": "an error in a change of 1.63 eV, against a bar of 0.50 and 1.60 for predicting no change"}}, "known_limit": "Against 12 measured cases on GaN and SiC, ten of this method's conduction edges were within about 0.8 eV, as often high as low. MgO's was about 3 eV too low, and that of an oxide of Al and Ti 1.5 eV too high. So a change in the barrier for electrons between insulators was no better than predicting none.", "caveats": ["By our own rule, a cell is partly crystallised if its cations' strongest Bragg peak is over half a perfect crystal's. Glassy ones have 0.15 to 0.4 of it, and some lie between.", "The hybrid's gaps of these glasses can miss those of real films by about 2 eV either way. Silica's is 9.9 eV against a measured 8.9 (Afanas'ev and Stesmans, 2000), and MgO's barriers on GaN are 2.3 eV for holes and 0.1 for electrons, against a measured 1.2 and 2.8 (Supardan and colleagues, 2019)."], "against_photoemission": "This very pair wasn't compared. In the check's La₂O₃ on GaN, the barrier for holes is 0.97 eV below one group's measured value. This design may miss by another amount.", "quench_ps": 13.8, "partly_crystallised": false, "strongest_bragg_peak_of_the_cations": 0.26, "barriers_ev": {"electrons": 1.323, "holes": 0.066}, "r2scan_gap_at_one_k_point_ev": 1.725, "largest_force_left_ev_angstrom": 0.293, "structure_from_learned_potential": {"lattice_angstrom": [[9.567, 5.524, 0.0], [-9.567, 5.524, 0.0], [0.0, 0.0, 50.448]], "sites_fractional": [["Ga", 0.0045, 0.5053, 0.5503], ["Ga", 0.1601, 0.8558, 0.5565], ["Ga", 0.0068, 0.9908, 0.5554], ["Ga", 0.1836, 0.3334, 0.5536], ["Ga", 0.3368, 0.6663, 0.557], ["Ga", 0.3259, 0.1775, 0.5521], ["Ga", 0.4827, 0.4817, 0.5533], ["Ga", 0.6665, 0.8413, 0.5585], ["Ga", 0.4942, 0.9971, 0.5574], ["Ga", 0.6647, 0.3183, 0.5581], ["Ga", 0.8228, 0.6575, 0.5597], ["Ga", 0.8524, 0.1724, 0.5605], ["N", 0.1697, 0.6805, 0.5467], ["N", 0.3331, 0.0092, 0.5432], ["N", 0.1562, 0.1609, 0.5402], ["N", 0.3332, 0.5044, 0.5406], ["N", 0.4979, 0.8338, 0.5436], ["N", 0.5071, 0.3301, 0.5422], ["N", 0.656, 0.6598, 0.5467], ["N", 0.8416, 0.0014, 0.5454], ["N", 0.6743, 0.1586, 0.5452], ["N", 0.8294, 0.4928, 0.5453], ["N", 0.9826, 0.8156, 0.542], ["N", 0.0132, 0.3404, 0.5444], ["Ga", 0.1695, 0.6705, 0.5049], ["Ga", 0.3343, 0.0007, 0.5044], ["Ga", 0.1646, 0.1653, 0.5025], ["Ga", 0.3334, 0.5012, 0.503], ["Ga", 0.5005, 0.8338, 0.5051], ["Ga", 0.502, 0.3332, 0.5037], ["Ga", 0.666, 0.6671, 0.5059], ["Ga", 0.8344, 0.0005, 0.5059], ["Ga", 0.6678, 0.1648, 0.5059], ["Ga", 0.8305, 0.4995, 0.5049], ["Ga", 0.9975, 0.8309, 0.5041], ["Ga", 0.0006, 0.3316, 0.5044], ["N", 0.0, 0.5, 0.492], ["N", 0.1667, 0.8333, 0.492], ["N", 0.0, 0.0, 0.492], ["N", 0.1667, 0.3333, 0.492], ["N", 0.3333, 0.6667, 0.492], ["N", 0.3333, 0.1667, 0.492], ["N", 0.5, 0.5, 0.492], ["N", 0.6667, 0.8333, 0.492], ["N", 0.5, 0.0, 0.492], ["N", 0.6667, 0.3333, 0.492], ["N", 0.8333, 0.6667, 0.492], ["N", 0.8333, 0.1667, 0.492], ["Ga", 0.0, 0.5, 0.4532], ["Ga", 0.1667, 0.8333, 0.4532], ["Ga", 0.0, 0.0, 0.4532], ["Ga", 0.1667, 0.3333, 0.4532], ["Ga", 0.3333, 0.6667, 0.4532], ["Ga", 0.3333, 0.1667, 0.4532], ["Ga", 0.5, 0.5, 0.4532], ["Ga", 0.6667, 0.8333, 0.4532], ["Ga", 0.5, 0.0, 0.4532], ["Ga", 0.6667, 0.3333, 0.4532], ["Ga", 0.8333, 0.6667, 0.4532], ["Ga", 0.8333, 0.1667, 0.4532], ["N", 0.1667, 0.6667, 0.4405], ["N", 0.3333, 1.0, 0.4405], ["N", 0.1667, 0.1667, 0.4405], ["N", 0.3333, 0.5, 0.4405], ["N", 0.5, 0.8333, 0.4405], ["N", 0.5, 0.3333, 0.4405], ["N", 0.6667, 0.6667, 0.4405], ["N", 0.8333, 1.0, 0.4405], ["N", 0.6667, 0.1667, 0.4405], ["N", 0.8333, 0.5, 0.4405], ["N", 0.0, 0.8333, 0.4405], ["N", 1.0, 0.3333, 0.4405], ["Ga", 0.1667, 0.6667, 0.4017], ["Ga", 0.3333, 1.0, 0.4017], ["Ga", 0.1667, 0.1667, 0.4017], ["Ga", 0.3333, 0.5, 0.4017], ["Ga", 0.5, 0.8333, 0.4017], ["Ga", 0.5, 0.3333, 0.4017], ["Ga", 0.6667, 0.6667, 0.4017], ["Ga", 0.8333, 1.0, 0.4017], ["Ga", 0.6667, 0.1667, 0.4017], ["Ga", 0.8333, 0.5, 0.4017], ["Ga", 0.0, 0.8333, 0.4017], ["Ga", 1.0, 0.3333, 0.4017], ["N", 0.0, 0.5, 0.389], ["N", 0.1667, 0.8333, 0.389], ["N", 0.0, 0.0, 0.389], ["N", 0.1667, 0.3333, 0.389], ["N", 0.3333, 0.6667, 0.389], ["N", 0.3333, 0.1667, 0.389], ["N", 0.5, 0.5, 0.389], ["N", 0.6667, 0.8333, 0.389], ["N", 0.5, 0.0, 0.389], ["N", 0.6667, 0.3333, 0.389], ["N", 0.8333, 0.6667, 0.389], ["N", 0.8333, 0.1667, 0.389], ["Ga", 0.0, 0.5, 0.3502], ["Ga", 0.1667, 0.8333, 0.3502], ["Ga", 0.0, 0.0, 0.3502], ["Ga", 0.1667, 0.3333, 0.3502], ["Ga", 0.3333, 0.6667, 0.3502], ["Ga", 0.3333, 0.1667, 0.3502], ["Ga", 0.5, 0.5, 0.3502], ["Ga", 0.6667, 0.8333, 0.3502], ["Ga", 0.5, 0.0, 0.3502], ["Ga", 0.6667, 0.3333, 0.3502], ["Ga", 0.8333, 0.6667, 0.3502], ["Ga", 0.8333, 0.1667, 0.3502], ["N", 0.1667, 0.6667, 0.3376], ["N", 0.3333, 1.0, 0.3376], ["N", 0.1667, 0.1667, 0.3376], ["N", 0.3333, 0.5, 0.3376], ["N", 0.5, 0.8333, 0.3376], ["N", 0.5, 0.3333, 0.3376], ["N", 0.6667, 0.6667, 0.3376], ["N", 0.8333, 1.0, 0.3376], ["N", 0.6667, 0.1667, 0.3376], ["N", 0.8333, 0.5, 0.3376], ["N", 0.0, 0.8333, 0.3376], ["N", 1.0, 0.3333, 0.3376], ["H", 0.3333, 1.0, 0.3173], ["H", 0.1667, 0.1667, 0.3173], ["H", 0.3333, 0.5, 0.3173], ["H", 0.5, 0.8333, 0.3173], ["H", 0.6667, 0.6667, 0.3173], ["H", 0.6667, 0.1667, 0.3173], ["H", 0.8333, 0.5, 0.3173], ["H", 0.0, 0.8333, 0.3173], ["H", 1.0, 0.3333, 0.3173], ["Ga", 0.0017, 0.4997, 0.0067], ["Ga", 0.1675, 0.8361, 0.9972], ["Ga", 0.9986, 0.9957, 0.998], ["Ga", 0.1821, 0.3326, 0.0031], ["Ga", 0.3305, 0.6607, 0.9991], ["Ga", 0.3297, 0.1776, 0.0075], ["Ga", 0.4803, 0.4824, 0.0027], ["Ga", 0.6586, 0.8292, 0.9969], ["Ga", 0.4987, 0.0111, 0.9975], ["Ga", 0.6642, 0.3371, 0.999], ["Ga", 0.8354, 0.6651, 0.9986], ["Ga", 0.8314, 0.1666, 0.999], ["N", 0.1677, 0.6699, 0.0119], ["N", 0.3305, 0.0054, 0.0121], ["N", 0.154, 0.1573, 0.0155], ["N", 0.332, 0.5047, 0.0162], ["N", 0.4948, 0.8373, 0.0103], ["N", 0.5035, 0.3336, 0.0157], ["N", 0.6581, 0.6575, 0.0097], ["N", 0.8293, 0.9959, 0.0107], ["N", 0.6675, 0.1712, 0.0121], ["N", 0.8337, 0.4987, 0.0129], ["N", 0.9996, 0.8315, 0.0119], ["N", 0.0069, 0.3325, 0.0112], ["Ga", 0.1692, 0.6694, 0.0517], ["Ga", 0.3334, 0.9988, 0.0515], ["Ga", 0.1633, 0.1644, 0.0535], ["Ga", 0.3337, 0.5015, 0.0535], ["Ga", 0.5001, 0.8344, 0.0501], ["Ga", 0.5021, 0.3345, 0.0536], ["Ga", 0.6661, 0.6665, 0.0504], ["Ga", 0.8329, 0.9988, 0.0503], ["Ga", 0.6661, 0.1668, 0.0509], ["Ga", 0.8315, 0.5001, 0.0521], ["Ga", 0.0006, 0.8337, 0.0507], ["Ga", 0.0002, 0.3312, 0.052], ["N", 0.0, 0.5, 0.0642], ["N", 0.1667, 0.8333, 0.0642], ["N", 0.0, 0.0, 0.0642], ["N", 0.1667, 0.3333, 0.0642], ["N", 0.3333, 0.6667, 0.0642], ["N", 0.3333, 0.1667, 0.0642], ["N", 0.5, 0.5, 0.0642], ["N", 0.6667, 0.8333, 0.0642], ["N", 0.5, 0.0, 0.0642], ["N", 0.6667, 0.3333, 0.0642], ["N", 0.8333, 0.6667, 0.0642], ["N", 0.8333, 0.1667, 0.0642], ["Ga", 0.0, 0.5, 0.103], ["Ga", 0.1667, 0.8333, 0.103], ["Ga", 0.0, 0.0, 0.103], ["Ga", 0.1667, 0.3333, 0.103], ["Ga", 0.3333, 0.6667, 0.103], ["Ga", 0.3333, 0.1667, 0.103], ["Ga", 0.5, 0.5, 0.103], ["Ga", 0.6667, 0.8333, 0.103], ["Ga", 0.5, 0.0, 0.103], ["Ga", 0.6667, 0.3333, 0.103], ["Ga", 0.8333, 0.6667, 0.103], ["Ga", 0.8333, 0.1667, 0.103], ["N", 0.1667, 0.6667, 0.1157], ["N", 0.3333, 1.0, 0.1157], ["N", 0.1667, 0.1667, 0.1157], ["N", 0.3333, 0.5, 0.1157], ["N", 0.5, 0.8333, 0.1157], ["N", 0.5, 0.3333, 0.1157], ["N", 0.6667, 0.6667, 0.1157], ["N", 0.8333, 1.0, 0.1157], ["N", 0.6667, 0.1667, 0.1157], ["N", 0.8333, 0.5, 0.1157], ["N", 0.0, 0.8333, 0.1157], ["N", 1.0, 0.3333, 0.1157], ["Ga", 0.1667, 0.6667, 0.1544], ["Ga", 0.3333, 1.0, 0.1544], ["Ga", 0.1667, 0.1667, 0.1544], ["Ga", 0.3333, 0.5, 0.1544], ["Ga", 0.5, 0.8333, 0.1544], ["Ga", 0.5, 0.3333, 0.1544], ["Ga", 0.6667, 0.6667, 0.1544], ["Ga", 0.8333, 1.0, 0.1544], ["Ga", 0.6667, 0.1667, 0.1544], ["Ga", 0.8333, 0.5, 0.1544], ["Ga", 0.0, 0.8333, 0.1544], ["Ga", 1.0, 0.3333, 0.1544], ["N", 0.0, 0.5, 0.1671], ["N", 0.1667, 0.8333, 0.1671], ["N", 0.0, 0.0, 0.1671], ["N", 0.1667, 0.3333, 0.1671], ["N", 0.3333, 0.6667, 0.1671], ["N", 0.3333, 0.1667, 0.1671], ["N", 0.5, 0.5, 0.1671], ["N", 0.6667, 0.8333, 0.1671], ["N", 0.5, 0.0, 0.1671], ["N", 0.6667, 0.3333, 0.1671], ["N", 0.8333, 0.6667, 0.1671], ["N", 0.8333, 0.1667, 0.1671], ["Ga", 0.0, 0.5, 0.2059], ["Ga", 0.1667, 0.8333, 0.2059], ["Ga", 0.0, 0.0, 0.2059], ["Ga", 0.1667, 0.3333, 0.2059], ["Ga", 0.3333, 0.6667, 0.2059], ["Ga", 0.3333, 0.1667, 0.2059], ["Ga", 0.5, 0.5, 0.2059], ["Ga", 0.6667, 0.8333, 0.2059], ["Ga", 0.5, 0.0, 0.2059], ["Ga", 0.6667, 0.3333, 0.2059], ["Ga", 0.8333, 0.6667, 0.2059], ["Ga", 0.8333, 0.1667, 0.2059], ["N", 0.1667, 0.6667, 0.2186], ["N", 0.3333, 1.0, 0.2186], ["N", 0.1667, 0.1667, 0.2186], ["N", 0.3333, 0.5, 0.2186], ["N", 0.5, 0.8333, 0.2186], ["N", 0.5, 0.3333, 0.2186], ["N", 0.6667, 0.6667, 0.2186], ["N", 0.8333, 1.0, 0.2186], ["N", 0.6667, 0.1667, 0.2186], ["N", 0.8333, 0.5, 0.2186], ["N", 0.0, 0.8333, 0.2186], ["N", 1.0, 0.3333, 0.2186], ["H", 0.3333, 1.0, 0.2388], ["H", 0.1667, 0.1667, 0.2388], ["H", 0.3333, 0.5, 0.2388], ["H", 0.5, 0.8333, 0.2388], ["H", 0.6667, 0.6667, 0.2388], ["H", 0.6667, 0.1667, 0.2388], ["H", 0.8333, 0.5, 0.2388], ["H", 0.0, 0.8333, 0.2388], ["H", 1.0, 0.3333, 0.2388], ["O", 0.2002, 0.0266, 0.9056], ["O", 0.2877, 0.3267, 0.8635], ["Sr", 0.152, 0.6, 0.8067], ["La", 0.8052, 0.4539, 0.7681], ["Sr", 0.5449, 0.5924, 0.7417], ["Sr", 0.3895, 0.1625, 0.6113], ["O", 0.6515, 0.9889, 0.7136], ["O", 0.5451, 0.4095, 0.6345], ["La", 0.8027, 0.5056, 0.8521], ["La", 0.6233, 0.0339, 0.8689], ["Sr", 0.9857, 0.8498, 0.6245], ["O", 0.5983, 0.447, 0.7677], ["O", 0.1028, 0.5002, 0.8517], ["O", 0.1947, 0.849, 0.9613], ["O", 0.0967, 0.5822, 0.6329], ["Sr", 0.8424, 0.1958, 0.813], ["O", 0.4214, 0.0651, 0.862], ["O", 0.4035, 0.595, 0.8157], ["O", 0.837, 0.078, 0.8575], ["La", 0.1621, 0.1895, 0.7081], ["La", 0.6285, 0.8134, 0.8095], ["O", 0.167, 0.3043, 0.6612], ["O", 0.1823, 0.8231, 0.8255], ["La", 0.4382, 0.2727, 0.8818], ["La", 0.4146, 0.2119, 0.7518], ["La", 0.0208, 0.5536, 0.6756], ["O", 0.3334, 0.6202, 0.5918], ["O", 0.6402, 0.3653, 0.9642], ["O", 0.8835, 0.6359, 0.6584], ["O", 0.7523, 0.3292, 0.8895], ["O", 0.5992, 0.4873, 0.8629], ["O", 0.5821, 0.6398, 0.6955], ["La", 0.1834, 0.8698, 0.8693], ["Sr", 0.7709, 0.7991, 0.868], ["La", 0.0129, 0.7993, 0.9311], ["O", 0.4766, 0.9558, 0.6544], ["O", 0.4101, 0.6463, 0.6468], ["O", 0.8265, 0.3075, 0.6614], ["Sr", 0.8446, 0.9683, 0.7458], ["La", 0.2491, 0.4089, 0.935], ["O", 0.4258, 0.365, 0.9226], ["O", 0.5499, 0.7956, 0.8611], ["O", 0.334, 0.9785, 0.7625], ["O", 0.3238, 0.3253, 0.5793], ["O", 0.3779, 0.191, 0.7019], ["Sr", 0.5667, 0.6468, 0.6135], ["Sr", 0.3009, 0.1126, 0.948], ["O", 0.6056, 0.7986, 0.766], ["O", 0.6661, 0.8681, 0.5939], ["La", 0.8401, 0.011, 0.9359], ["O", 0.2656, 0.5754, 0.9054], ["O", 0.2249, 0.9405, 0.6353], ["O", 0.0337, 0.2604, 0.9143], ["Sr", 0.9261, 0.14, 0.6646], ["Sr", 0.6411, 0.5927, 0.9417], ["O", 0.0194, 0.916, 0.8533], ["La", 0.3171, 0.7806, 0.6226], ["O", 0.9013, 0.0046, 0.7951], ["O", 0.032, 0.0158, 0.9618], ["O", 0.2847, 0.3766, 0.74], ["Sr", 0.0986, 0.8291, 0.7412], ["Sr", 0.1427, 0.2236, 0.7823], ["Sr", 0.5172, 0.4444, 0.8122], ["O", 0.952, 0.209, 0.7135], ["La", 0.9886, 0.8474, 0.8073], ["O", 0.4467, 0.9775, 0.5927], ["O", 0.0572, 0.9741, 0.6833], ["O", 0.1224, 0.9707, 0.5827], ["Sr", 0.0923, 0.4313, 0.7379], ["Sr", 0.4314, 0.8203, 0.9395], ["Sr", 0.4204, 0.4386, 0.6697], ["O", 0.6417, 0.016, 0.9149], ["O", 0.9011, 0.4566, 0.7211], ["O", 0.7624, 0.8917, 0.657], ["La", 0.7403, 0.2282, 0.7069], ["O", 0.6413, 0.2213, 0.7488], ["O", 0.1131, 0.0626, 0.747], ["O", 0.9069, 0.2133, 0.5956], ["O", 0.0185, 0.3707, 0.782], ["O", 0.8558, 0.6654, 0.9629], ["O", 0.8162, 0.8088, 0.9147], ["O", 0.6385, 0.2824, 0.5939], ["La", 0.8314, 0.7634, 0.6884], ["O", 0.7745, 0.6907, 0.8241], ["O", 0.8303, 0.1858, 0.9629], ["O", 0.6489, 0.8214, 0.9605], ["La", 0.5483, 0.8221, 0.6786], ["O", 0.347, 0.2183, 0.7969], ["Sr", 0.393, 0.0354, 0.8114], ["La", 0.7617, 0.4495, 0.6263], ["La", 0.3536, 0.564, 0.8604], ["Sr", 0.0642, 0.1339, 0.8745], ["O", 0.8152, 0.6485, 0.5964], ["La", 0.6849, 0.2274, 0.9364], ["Sr", 0.5379, 0.9688, 0.7561], ["O", 0.3213, 0.3304, 0.9781], ["O", 0.9995, 0.6693, 0.7804], ["O", 0.3174, 0.6034, 0.9646], ["O", 0.5984, 0.004, 0.8094], ["O", 0.8473, 0.7624, 0.7325], ["O", 0.1804, 0.7554, 0.6991], ["La", 0.2826, 0.9727, 0.6781], ["La", 0.0162, 0.4502, 0.8924], ["O", 0.4938, 0.0467, 0.9616], ["Sr", 0.6724, 0.0655, 0.6156], ["Sr", 0.1532, 0.4095, 0.6186], ["O", 0.004, 0.6602, 0.8928], ["O", 0.7547, 0.376, 0.8168]]}, "structure_after_r2scan": {"lattice_angstrom": [[9.567, 5.524, 0.0], [-9.567, 5.524, 0.0], [0.0, 0.0, 50.448]], "sites_fractional": [["Ga", 0.0061, 0.5058, 0.5507], ["Ga", 0.1629, 0.8565, 0.5559], ["Ga", 0.009, 0.9933, 0.5557], ["Ga", 0.1825, 0.3349, 0.5547], ["Ga", 0.3386, 0.6687, 0.556], ["Ga", 0.325, 0.1742, 0.5537], ["Ga", 0.4819, 0.4814, 0.5555], ["Ga", 0.6657, 0.8393, 0.5588], ["Ga", 0.4988, 0.0006, 0.5569], ["Ga", 0.6697, 0.3223, 0.5581], ["Ga", 0.8287, 0.6618, 0.5597], ["Ga", 0.8545, 0.172, 0.5595], ["N", 0.1701, 0.681, 0.5457], ["N", 0.3355, 0.0093, 0.5428], ["N", 0.1593, 0.1642, 0.5408], ["N", 0.334, 0.5037, 0.5409], ["N", 0.5006, 0.8362, 0.5431], ["N", 0.5069, 0.3294, 0.5431], ["N", 0.6575, 0.6591, 0.5471], ["N", 0.8417, 0.9995, 0.545], ["N", 0.6775, 0.1618, 0.5446], ["N", 0.8325, 0.4963, 0.5449], ["N", 0.9862, 0.8197, 0.5417], ["N", 0.014, 0.3418, 0.5437], ["Ga", 0.1692, 0.6707, 0.505], ["Ga", 0.3346, 0.0013, 0.5045], ["Ga", 0.1651, 0.1659, 0.5032], ["Ga", 0.3336, 0.5006, 0.5035], ["Ga", 0.5012, 0.8345, 0.5051], ["Ga", 0.5018, 0.3331, 0.5046], ["Ga", 0.6655, 0.6664, 0.5066], ["Ga", 0.8344, 0.9999, 0.5061], ["Ga", 0.6683, 0.1655, 0.506], ["Ga", 0.8311, 0.5, 0.5052], ["Ga", 0.9975, 0.8312, 0.5042], ["Ga", 0.001, 0.3321, 0.5046], ["N", 0.0, 0.5, 0.492], ["N", 0.1667, 0.8333, 0.492], ["N", 0.0, 0.0, 0.492], ["N", 0.1667, 0.3333, 0.492], ["N", 0.3333, 0.6667, 0.492], ["N", 0.3333, 0.1667, 0.492], ["N", 0.5, 0.5, 0.492], ["N", 0.6667, 0.8333, 0.492], ["N", 0.5, 0.0, 0.492], ["N", 0.6667, 0.3333, 0.492], ["N", 0.8333, 0.6667, 0.492], ["N", 0.8333, 0.1667, 0.492], ["Ga", 0.0, 0.5, 0.4532], ["Ga", 0.1667, 0.8333, 0.4532], ["Ga", 0.0, 0.0, 0.4532], ["Ga", 0.1667, 0.3333, 0.4532], ["Ga", 0.3333, 0.6667, 0.4532], ["Ga", 0.3333, 0.1667, 0.4532], ["Ga", 0.5, 0.5, 0.4532], ["Ga", 0.6667, 0.8333, 0.4532], ["Ga", 0.5, 0.0, 0.4532], ["Ga", 0.6667, 0.3333, 0.4532], ["Ga", 0.8333, 0.6667, 0.4532], ["Ga", 0.8333, 0.1667, 0.4532], ["N", 0.1667, 0.6667, 0.4405], ["N", 0.3333, 1.0, 0.4405], ["N", 0.1667, 0.1667, 0.4405], ["N", 0.3333, 0.5, 0.4405], ["N", 0.5, 0.8333, 0.4405], ["N", 0.5, 0.3333, 0.4405], ["N", 0.6667, 0.6667, 0.4405], ["N", 0.8333, 1.0, 0.4405], ["N", 0.6667, 0.1667, 0.4405], ["N", 0.8333, 0.5, 0.4405], ["N", 0.0, 0.8333, 0.4405], ["N", 1.0, 0.3333, 0.4405], ["Ga", 0.1667, 0.6667, 0.4017], ["Ga", 0.3333, 1.0, 0.4017], ["Ga", 0.1667, 0.1667, 0.4017], ["Ga", 0.3333, 0.5, 0.4017], ["Ga", 0.5, 0.8333, 0.4017], ["Ga", 0.5, 0.3333, 0.4017], ["Ga", 0.6667, 0.6667, 0.4017], ["Ga", 0.8333, 1.0, 0.4017], ["Ga", 0.6667, 0.1667, 0.4017], ["Ga", 0.8333, 0.5, 0.4017], ["Ga", 0.0, 0.8333, 0.4017], ["Ga", 1.0, 0.3333, 0.4017], ["N", 0.0, 0.5, 0.389], ["N", 0.1667, 0.8333, 0.389], ["N", 0.0, 0.0, 0.389], ["N", 0.1667, 0.3333, 0.389], ["N", 0.3333, 0.6667, 0.389], ["N", 0.3333, 0.1667, 0.389], ["N", 0.5, 0.5, 0.389], ["N", 0.6667, 0.8333, 0.389], ["N", 0.5, 0.0, 0.389], ["N", 0.6667, 0.3333, 0.389], ["N", 0.8333, 0.6667, 0.389], ["N", 0.8333, 0.1667, 0.389], ["Ga", 0.0, 0.5, 0.3502], ["Ga", 0.1667, 0.8333, 0.3502], ["Ga", 0.0, 0.0, 0.3502], ["Ga", 0.1667, 0.3333, 0.3502], ["Ga", 0.3333, 0.6667, 0.3502], ["Ga", 0.3333, 0.1667, 0.3502], ["Ga", 0.5, 0.5, 0.3502], ["Ga", 0.6667, 0.8333, 0.3502], ["Ga", 0.5, 0.0, 0.3502], ["Ga", 0.6667, 0.3333, 0.3502], ["Ga", 0.8333, 0.6667, 0.3502], ["Ga", 0.8333, 0.1667, 0.3502], ["N", 0.1667, 0.6667, 0.3376], ["N", 0.3333, 1.0, 0.3376], ["N", 0.1667, 0.1667, 0.3376], ["N", 0.3333, 0.5, 0.3376], ["N", 0.5, 0.8333, 0.3376], ["N", 0.5, 0.3333, 0.3376], ["N", 0.6667, 0.6667, 0.3376], ["N", 0.8333, 1.0, 0.3376], ["N", 0.6667, 0.1667, 0.3376], ["N", 0.8333, 0.5, 0.3376], ["N", 0.0, 0.8333, 0.3376], ["N", 1.0, 0.3333, 0.3376], ["H", 0.3333, 1.0, 0.3173], ["H", 0.1667, 0.1667, 0.3173], ["H", 0.3333, 0.5, 0.3173], ["H", 0.5, 0.8333, 0.3173], ["H", 0.6667, 0.6667, 0.3173], ["H", 0.6667, 0.1667, 0.3173], ["H", 0.8333, 0.5, 0.3173], ["H", 0.0, 0.8333, 0.3173], ["H", 1.0, 0.3333, 0.3173], ["Ga", 0.0019, 0.4996, 0.006], ["Ga", 0.1659, 0.834, 0.9967], ["Ga", 0.9997, 0.9955, 0.9983], ["Ga", 0.1817, 0.3315, 0.0026], ["Ga", 0.3302, 0.658, 0.9982], ["Ga", 0.3306, 0.1813, 0.0051], ["Ga", 0.4822, 0.4827, 0.0031], ["Ga", 0.6589, 0.8276, 0.9969], ["Ga", 0.4974, 0.0081, 0.9971], ["Ga", 0.6652, 0.3357, 0.9991], ["Ga", 0.8361, 0.6642, 0.9986], ["Ga", 0.8312, 0.1647, 0.9983], ["N", 0.1685, 0.6687, 0.0119], ["N", 0.3301, 0.0066, 0.0113], ["N", 0.1551, 0.1579, 0.0156], ["N", 0.3319, 0.5027, 0.016], ["N", 0.4942, 0.8349, 0.0104], ["N", 0.5046, 0.3333, 0.0157], ["N", 0.6595, 0.6574, 0.0103], ["N", 0.8294, 0.995, 0.0109], ["N", 0.6672, 0.1687, 0.0119], ["N", 0.8343, 0.4977, 0.0132], ["N", 0.9998, 0.8305, 0.0122], ["N", 0.0063, 0.3317, 0.011], ["Ga", 0.1692, 0.6694, 0.0513], ["Ga", 0.3332, 0.9999, 0.0506], ["Ga", 0.164, 0.1645, 0.0531], ["Ga", 0.3334, 0.5014, 0.0532], ["Ga", 0.4997, 0.8341, 0.0498], ["Ga", 0.5016, 0.3337, 0.0533], ["Ga", 0.6662, 0.6663, 0.0503], ["Ga", 0.8329, 0.9987, 0.05], ["Ga", 0.666, 0.1664, 0.0505], ["Ga", 0.8316, 0.4999, 0.0519], ["Ga", 0.0007, 0.8336, 0.0506], ["Ga", 0.0003, 0.3311, 0.0515], ["N", 0.0, 0.5, 0.0642], ["N", 0.1667, 0.8333, 0.0642], ["N", 0.0, 0.0, 0.0642], ["N", 0.1667, 0.3333, 0.0642], ["N", 0.3333, 0.6667, 0.0642], ["N", 0.3333, 0.1667, 0.0642], ["N", 0.5, 0.5, 0.0642], ["N", 0.6667, 0.8333, 0.0642], ["N", 0.5, 0.0, 0.0642], ["N", 0.6667, 0.3333, 0.0642], ["N", 0.8333, 0.6667, 0.0642], ["N", 0.8333, 0.1667, 0.0642], ["Ga", 0.0, 0.5, 0.103], ["Ga", 0.1667, 0.8333, 0.103], ["Ga", 0.0, 0.0, 0.103], ["Ga", 0.1667, 0.3333, 0.103], ["Ga", 0.3333, 0.6667, 0.103], ["Ga", 0.3333, 0.1667, 0.103], ["Ga", 0.5, 0.5, 0.103], ["Ga", 0.6667, 0.8333, 0.103], ["Ga", 0.5, 0.0, 0.103], ["Ga", 0.6667, 0.3333, 0.103], ["Ga", 0.8333, 0.6667, 0.103], ["Ga", 0.8333, 0.1667, 0.103], ["N", 0.1667, 0.6667, 0.1157], ["N", 0.3333, 1.0, 0.1157], ["N", 0.1667, 0.1667, 0.1157], ["N", 0.3333, 0.5, 0.1157], ["N", 0.5, 0.8333, 0.1157], ["N", 0.5, 0.3333, 0.1157], ["N", 0.6667, 0.6667, 0.1157], ["N", 0.8333, 1.0, 0.1157], ["N", 0.6667, 0.1667, 0.1157], ["N", 0.8333, 0.5, 0.1157], ["N", 0.0, 0.8333, 0.1157], ["N", 1.0, 0.3333, 0.1157], ["Ga", 0.1667, 0.6667, 0.1544], ["Ga", 0.3333, 1.0, 0.1544], ["Ga", 0.1667, 0.1667, 0.1544], ["Ga", 0.3333, 0.5, 0.1544], ["Ga", 0.5, 0.8333, 0.1544], ["Ga", 0.5, 0.3333, 0.1544], ["Ga", 0.6667, 0.6667, 0.1544], ["Ga", 0.8333, 1.0, 0.1544], ["Ga", 0.6667, 0.1667, 0.1544], ["Ga", 0.8333, 0.5, 0.1544], ["Ga", 0.0, 0.8333, 0.1544], ["Ga", 1.0, 0.3333, 0.1544], ["N", 0.0, 0.5, 0.1671], ["N", 0.1667, 0.8333, 0.1671], ["N", 0.0, 0.0, 0.1671], ["N", 0.1667, 0.3333, 0.1671], ["N", 0.3333, 0.6667, 0.1671], ["N", 0.3333, 0.1667, 0.1671], ["N", 0.5, 0.5, 0.1671], ["N", 0.6667, 0.8333, 0.1671], ["N", 0.5, 0.0, 0.1671], ["N", 0.6667, 0.3333, 0.1671], ["N", 0.8333, 0.6667, 0.1671], ["N", 0.8333, 0.1667, 0.1671], ["Ga", 0.0, 0.5, 0.2059], ["Ga", 0.1667, 0.8333, 0.2059], ["Ga", 0.0, 0.0, 0.2059], ["Ga", 0.1667, 0.3333, 0.2059], ["Ga", 0.3333, 0.6667, 0.2059], ["Ga", 0.3333, 0.1667, 0.2059], ["Ga", 0.5, 0.5, 0.2059], ["Ga", 0.6667, 0.8333, 0.2059], ["Ga", 0.5, 0.0, 0.2059], ["Ga", 0.6667, 0.3333, 0.2059], ["Ga", 0.8333, 0.6667, 0.2059], ["Ga", 0.8333, 0.1667, 0.2059], ["N", 0.1667, 0.6667, 0.2186], ["N", 0.3333, 1.0, 0.2186], ["N", 0.1667, 0.1667, 0.2186], ["N", 0.3333, 0.5, 0.2186], ["N", 0.5, 0.8333, 0.2186], ["N", 0.5, 0.3333, 0.2186], ["N", 0.6667, 0.6667, 0.2186], ["N", 0.8333, 1.0, 0.2186], ["N", 0.6667, 0.1667, 0.2186], ["N", 0.8333, 0.5, 0.2186], ["N", 0.0, 0.8333, 0.2186], ["N", 1.0, 0.3333, 0.2186], ["H", 0.3333, 1.0, 0.2388], ["H", 0.1667, 0.1667, 0.2388], ["H", 0.3333, 0.5, 0.2388], ["H", 0.5, 0.8333, 0.2388], ["H", 0.6667, 0.6667, 0.2388], ["H", 0.6667, 0.1667, 0.2388], ["H", 0.8333, 0.5, 0.2388], ["H", 0.0, 0.8333, 0.2388], ["H", 1.0, 0.3333, 0.2388], ["O", 0.1791, 0.9843, 0.9059], ["O", 0.2845, 0.3151, 0.8651], ["Sr", 0.1645, 0.6096, 0.8052], ["La", 0.8411, 0.4663, 0.7666], ["Sr", 0.5952, 0.6251, 0.742], ["Sr", 0.4213, 0.1897, 0.6132], ["O", 0.6794, 0.004, 0.71], ["O", 0.5815, 0.4258, 0.6359], ["La", 0.8184, 0.4953, 0.8558], ["La", 0.6375, 0.0453, 0.8674], ["Sr", 0.0229, 0.8635, 0.6258], ["O", 0.632, 0.4623, 0.766], ["O", 0.1196, 0.5017, 0.8492], ["O", 0.1868, 0.8375, 0.961], ["O", 0.124, 0.6023, 0.6328], ["Sr", 0.8742, 0.2182, 0.8132], ["O", 0.4215, 0.0563, 0.863], ["O", 0.4075, 0.5987, 0.8139], ["O", 0.8848, 0.168, 0.8612], ["La", 0.1844, 0.195, 0.7077], ["La", 0.6224, 0.8199, 0.8102], ["O", 0.1986, 0.3012, 0.661], ["O", 0.1959, 0.831, 0.8243], ["La", 0.4527, 0.2726, 0.8803], ["La", 0.4489, 0.2379, 0.7509], ["La", 0.0586, 0.5821, 0.6763], ["O", 0.3351, 0.6319, 0.5906], ["O", 0.6441, 0.3596, 0.9643], ["O", 0.9114, 0.6541, 0.6584], ["O", 0.7249, 0.3044, 0.888], ["O", 0.6091, 0.4921, 0.862], ["O", 0.6101, 0.6521, 0.6946], ["La", 0.1866, 0.8463, 0.8679], ["Sr", 0.7546, 0.7545, 0.8685], ["La", 0.0067, 0.7682, 0.9286], ["O", 0.5139, 0.9709, 0.6526], ["O", 0.4307, 0.6504, 0.6457], ["O", 0.8555, 0.3254, 0.6589], ["Sr", 0.8716, 0.9955, 0.7479], ["La", 0.2531, 0.3963, 0.9333], ["O", 0.4265, 0.3413, 0.9224], ["O", 0.5654, 0.7983, 0.8606], ["O", 0.3586, 0.9979, 0.7614], ["O", 0.3307, 0.3315, 0.5805], ["O", 0.4114, 0.2095, 0.7003], ["Sr", 0.6367, 0.6856, 0.6208], ["Sr", 0.2872, 0.0904, 0.9462], ["O", 0.627, 0.827, 0.7657], ["O", 0.6651, 0.8703, 0.5938], ["La", 0.8462, 0.0005, 0.9357], ["O", 0.2653, 0.5496, 0.9029], ["O", 0.2604, 0.9623, 0.6358], ["O", 0.0412, 0.2342, 0.9146], ["Sr", 0.9514, 0.1605, 0.6614], ["Sr", 0.6399, 0.5794, 0.9422], ["O", 0.0064, 0.8814, 0.8545], ["La", 0.3461, 0.7987, 0.6218], ["O", 0.9403, 0.036, 0.797], ["O", 0.0351, 0.0162, 0.9627], ["O", 0.3207, 0.3888, 0.7379], ["Sr", 0.1225, 0.8544, 0.7408], ["Sr", 0.1762, 0.2459, 0.7829], ["Sr", 0.5564, 0.467, 0.8103], ["O", 0.9834, 0.2288, 0.7103], ["La", 0.9867, 0.8492, 0.8072], ["O", 0.4634, 0.9975, 0.592], ["O", 0.0984, 0.9682, 0.6875], ["O", 0.1338, 0.9774, 0.5818], ["Sr", 0.1338, 0.4526, 0.7357], ["Sr", 0.4407, 0.8141, 0.9382], ["Sr", 0.4551, 0.4361, 0.6731], ["O", 0.6509, 0.0111, 0.9151], ["O", 0.94, 0.4793, 0.7193], ["O", 0.7872, 0.8936, 0.6547], ["La", 0.7761, 0.2484, 0.7052], ["O", 0.6706, 0.231, 0.7466], ["O", 0.1303, 0.08, 0.7477], ["O", 0.917, 0.2067, 0.5937], ["O", 0.0416, 0.3895, 0.7787], ["O", 0.8547, 0.6578, 0.9633], ["O", 0.8138, 0.7902, 0.9151], ["O", 0.6643, 0.299, 0.5939], ["La", 0.8577, 0.7814, 0.6889], ["O", 0.7604, 0.7094, 0.82], ["O", 0.8322, 0.1801, 0.9624], ["O", 0.6486, 0.8133, 0.9608], ["La", 0.5648, 0.8264, 0.6783], ["O", 0.3815, 0.2387, 0.7963], ["Sr", 0.4068, 0.0435, 0.8105], ["La", 0.7995, 0.4628, 0.6269], ["La", 0.3594, 0.5549, 0.8589], ["Sr", 0.068, 0.1085, 0.8742], ["O", 0.8418, 0.6656, 0.5961], ["La", 0.6798, 0.2152, 0.936], ["Sr", 0.548, 0.9756, 0.7495], ["O", 0.3238, 0.3251, 0.9781], ["O", 0.0193, 0.6886, 0.778], ["O", 0.3182, 0.5977, 0.9641], ["O", 0.6255, 0.0302, 0.8183], ["O", 0.8618, 0.7851, 0.7332], ["O", 0.2457, 0.77, 0.698], ["La", 0.3265, 0.9911, 0.6788], ["La", 0.0088, 0.3923, 0.8861], ["O", 0.491, 0.0343, 0.9611], ["Sr", 0.6897, 0.079, 0.6151], ["Sr", 0.219, 0.4463, 0.6224], ["O", 0.9929, 0.6232, 0.891], ["O", 0.8013, 0.4077, 0.8164]]}, "definitions": "The barrier for holes is the channel's valence edge less the insulator's, and that for electrons is the insulator's conduction edge less the channel's. By our own rule, the glass's valence edge passes over one filled level for every 20 anions, which in oxides usually puts it 0.2 to 0.7 eV under the highest, and with nitrogen can put it further. Its conduction edge passes over up to as many empty levels that are spread over fewer than ten atoms.", "run_times": ["r²SCAN and HSE06 on the channel's crystal (4 atoms): 11 s on 16 vCPUs (Intel Xeon).", "melt, quench and vibrations of the glass with PET-MAD, 6 runs (99 atoms): 923 to 1,396 s each on 4 vCPUs (AMD EPYC, Intel Xeon).", "r²SCAN relaxation of the glass in the DFT code, 6 runs (99 atoms): 155 to 805 s each on 16 vCPUs (AMD EPYC, Intel Xeon).", "levels of the glass in the DFT code, once with HSE06 and twice with dielectric-dependent PBE0, 6 runs (99 atoms): 366 to 593 s each on 16 vCPUs (AMD EPYC).", "melt and quench of the insulator on the channel with PET-MAD, 10 runs (276 atoms): 1,069 to 6,337 s each on 16 vCPUs (AMD EPYC).", "r²SCAN relaxation of the stack in the DFT code, 10 runs (366 atoms): 748 to 1,651 s each on 16 vCPUs (Intel Xeon)."]}